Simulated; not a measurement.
{"formula": "Ti4AlC2Sb", "space_group": "P-6m2", "property": "Mössbauer parameters", "of": {"nucleus": "121Sb"}, "method": {"name": "r²SCAN", "program": "dft", "known_error": "In our tests its isomer shifts missed 16 measured ones by 0.5 mm/s on average, and its quadrupole couplings missed 83 measured ones of various elements, three of them Sb's, by 10% in the median."}, "notes": ["The parameters are for atoms at rest. Velocities are for the γ ray of 37.13 keV. The coupling is eQVzz, for the ground level's tabulated quadrupole moment Q of −543 mb (Stone, IAEA, INDC(NDS)-0833, 2021).", "The isomer shift is against InSb, from the density at the nucleus by a straight line that is fitted to the measured shifts of 16 sites. In our tests that line put InSb itself at +0.47 mm/s, and not at zero. How well it ranks similar crystals hasn't been tested.", "Spin–orbit coupling is left out, which can move the gradients at and beside Sb. In our tests it moved some heavy elements' by next to nothing, and Bi's in Bi₂Se₃ by over half."], "values": {"sites": {"Sb": {"isomer_shift_mm_per_s": -0.2, "quadrupole_coupling_mm_per_s": 11.68, "Vzz_1e21_V_per_m2": -26.6, "asymmetry": 0, "Vzz_axis": "along c"}}}, "structure": {"cell": {"a": 3.14, "c": 13.493}, "sites": [["Ti", "2g", 0, 0, 0.3327], ["Ti", "2h", "1/3", "2/3", 0.1668], ["Al", "1a", 0, 0, 0], ["C", "2i", "2/3", "1/3", 0.2503], ["Sb", "1d", "1/3", "2/3", 0.5]], "relaxed_in": "r²SCAN", "starting_structure": "a calculated one from the Open Quantum Materials Database"}, "ground_state": {"method": "r²SCAN", "program": "dft", "energy_above_hull_meV_per_atom": 43, "magnetic_order": "none"}, "notes_on_the_results": {"notes": ["By Löwdin's projections, Sb's valence shell holds 1.64 s and 3.58 p electrons, of which the p orbital along the axis of Vzz holds 1.40 electrons, and the two across it 1.09 each on average. These counts move charge from anions to cations, so they compare only between sites with like neighbours, and to about 0.03 electron. In our tests such counts followed large changes of a gradient, but not always those of about 10%. In a few test crystals an s electron was worth about −19 mm/s of shift, and a p electron +1."]}, "run_times": {"this_property": ["r²SCAN single point with electric field gradients (8 atoms, 4,056 k-points): 15 s on 16 vCPUs (AMD EPYC).", "r²SCAN single point with electric field gradients (8 atoms, 2,000 k-points): 22 s on 4 vCPUs (AMD EPYC).", "r²SCAN single point (8 atoms, 1,024 k-points): 18 s on 4 vCPUs (AMD EPYC).", "Together these used 6.7 vCPU-minutes."]}}